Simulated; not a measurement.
{"formula": "Dy3Ga5O12", "space_group": "Ia-3d", "property": "the electronic and static permittivities, Born charges and optical vibrations at Γ", "method": {"name": "the dielectric response, starting from the crystal as relaxed in r²SCAN0", "program": "our DFT code", "run_in": "r²SCAN0", "as_run": ["Our DFT code calculated the response to a field and the vibrations at Γ by perturbation theory in r²SCAN0, for the relaxed crystal. The force constants come from a coarser k-mesh than usual, and are corrected by the change that r²SCAN shows between the two."], "by_quantity": ["birefringence: r²SCAN0, of the electrons alone, at long wavelengths; in size", "refractive index: r²SCAN0, of the electrons alone, at long wavelengths"], "in_general": "Perturbation theory gives the electronic permittivity and, except in most magnets, the Born charges. Where it can't take the ground state's functional, another stands in. Harmonic vibrations give the ions' part. Against measurements, r²SCAN's electronic permittivity was typically 5% off (HSE06's 2%), at worst 31% high or 66% low, and the top frequency 3%. Across 120 crystals, r²SCAN's static permittivity was typically 4% off below 20, and 21% above. Our DFT code gives the electrons' response and force constants. A repeat uses VASP. Our own scripts take slopes where runs give only forces or Berry phases, impose symmetry and sum rules, find the modes, and apply Gonze and Lee's formulas.", "caveats": ["Our PAW files hold the 4f electrons of Dy in the core, as those of a trivalent ion, so its 4f moments and levels are left out unless a method treats that shell by name."]}, "notes": ["Our DFT code calculated the response to a field and the vibrations at Γ by perturbation theory in r²SCAN0, for the relaxed crystal. The force constants come from a coarser k-mesh than usual, and are corrected by the change that r²SCAN shows between the two."], "structure": {"cell": {"a": 12.197}, "sites": [["Dy", "24c", 0.125, 0, 0.25], ["Ga", "16a", 0, 0, 0], ["Ga", "24d", 0.375, 0, 0.25], ["O", "96h", 0.0279, 0.0553, 0.6498]], "relaxed_in": "r²SCAN0", "starting_structure": "a measured one from the Crystallography Open Database"}, "values": {"electronic_permittivity": 3.52, "static_permittivity": 11.7, "refractive_index": 1.876, "birefringence": 0, "lowest_optical_vibration_at_Γ_in_cm⁻¹": 88, "highest_vibration_at_Γ_without_the_longitudinal_shift_in_cm⁻¹": 784, "highest_vibration_at_Γ_with_the_longitudinal_shift_in_cm⁻¹": 784}, "notes_on_the_results": {"notes": ["Electronic permittivity ε∞, with the ions held: 3.52. Well below the gap and above the vibrations, the mean gives a refractive index of 1.876.", "Born charges in e, as means over directions: Dy +3.77, Ga1 +3.33, Ga2 +2.78 (principal values +2.62, +2.62 and +3.12), O −2.19 (principal values −2.49, −2.08 and −2.00).", "Static permittivity, with the ions free and the cell held: 11.7. Of the 8.22 that the ions add to the mean, 3.10 comes from the vibration at 322 cm⁻¹ (kinetic energy 74% O and 19% Ga), 1.50 from that at 379 cm⁻¹ (71% O and 28% Ga) and 0.73 from that at 229 cm⁻¹ (54% Ga, 29% O and 18% Dy). The lowest vibration that adds 0.1 or more is at 113 cm⁻¹ (63% Ga, 22% Dy and 15% O), and adds 0.65. The polar vibrations' mean frequency, weighted by what each adds and taken over inverse squares, is 241 cm⁻¹.", "Optical vibrations at Γ, without the longitudinal shift, run from 88 to 784 cm⁻¹, and number 237. The lowest one's kinetic energy is 82% Dy and 11% Ga, and the highest one's 100% O. With the field that a long polar wave brings, the polar vibrations reach 746 cm⁻¹ at most, so the highest frequency is still the 784 of one that isn't polar."]}, "run_times": {"this_calculation": ["Our DFT code, r²SCAN0 DFPT Γ-point phonons with their ground state (80 atoms, 2×2×2 k-mesh): 5.2 h on 32 vCPUs (AMD EPYC).", "Our DFT code, r²SCAN DFPT Γ-point phonons with their ground state, 2 runs (80 atoms): 16 min (2×2×2 k-mesh) and 48 min (3×3×3 k-mesh) on 16 vCPUs (AMD EPYC).", "Our DFT code, r²SCAN0 single point (80 atoms, 2×2×2 k-mesh): 7.3 min on 16 vCPUs (Intel Xeon).", "Our DFT code, r²SCAN0 DFPT permittivity and Born charges with their ground state (80 atoms, 2×2×2 k-mesh): 9.5 min on 32 vCPUs (AMD EPYC).", "Together these used 191 vCPU-hours."]}}